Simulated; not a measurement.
{"formula": "Sc2Ru5SnB2", "space_group": "P4/mbm", "property": "plasma frequency and Fermi velocity", "method": {"name": "r²SCAN", "program": "The DFT code and BoltzTraP2 26.3.1", "known_error": "In our tests on 28 metals, its plasma frequencies missed the measured ones by 13% in the median and were mostly too high, most of all in the magnets Fe and FeSn, at 1.7 and 2.6 times the measured."}, "notes": ["BoltzTraP2 interpolated the bands from 3454 irreducible k-points. The sums over the Fermi surface are at 300 K, without spin–orbit coupling. The plasma frequency is Drude's, unscreened. All electrons are taken to have one mean free path λ, which isn't calculated. Correlations that make electrons heavier are left out."], "structure": {"cell": {"a": 9.48, "c": 3.061}, "sites": [["Sc", "4g", 0.1753, 0.6753, 0], ["Ru", "2c", 0, 0.5, 0.5], ["Ru", "8j", 0.0712, 0.2221, 0.5], ["Sn", "2a", 0, 0, 0], ["B", "4g", 0.378, 0.878, 0]], "relaxed_in": "r²SCAN", "starting_structure": "a calculated one from the Alexandria database"}, "values": {"plasma_frequency_eV": 3.58, "rms_fermi_velocity_1e5_m_per_s": 2.85, "resistivity_times_mean_free_path_1e-16_ohm_m2": 13.2, "lowest_plasma_frequency_eV": 2.34, "highest_plasma_frequency_eV": 5.24, "resistivity_times_mean_free_path_along_best_axis_1e-16_ohm_m2": 7.05, "resistivity_times_mean_free_path_along_worst_axis_1e-16_ohm_m2": 23.4}, "ground_state": {"method": "r²SCAN", "program": "dft", "energy_above_hull_meV_per_atom": 22, "magnetic_order": "none"}, "notes_on_the_results": {"notes": ["The plasma frequency is 2.34 eV in the ab plane and 5.24 along c, with a root mean square of 3.58. On their own k-mesh, these sums have 0.83 states per eV and atom at the Fermi level.", "The resistivity times λ is 23.4 × 10⁻¹⁶ Ω m² in the ab plane and 7.05 along c, with a harmonic mean of 13.2."]}, "run_times": {"this_property": ["r²SCAN single point with band energies, 16 runs (20 atoms, 162 k-points): from 15 s (bands at 42 k-points) to 2.6 min (bands at 691 k-points) on 16 vCPUs (AMD EPYC), summing to 15 min.", "BoltzTraP2, band interpolation and Boltzmann transport, 5 runs (20 atoms, 14 bands): from 3 s (42 irreducible k-points) to 17 s (1,316 irreducible k-points) on 4 vCPUs (Intel Xeon), summing to 39 s.", "BoltzTraP2, band interpolation and Boltzmann transport (20 atoms, 14 bands, 3,454 irreducible k-points): 76 s on 32 vCPUs (AMD EPYC).", "Together these used 4.8 vCPU-hours."]}}